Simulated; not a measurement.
{"formula": "CsHoCdTe3", "space_group": "Cmcm", "property": "point defect", "of": {"defect": "F on Te's site", "site": ["Te", "8f", 0, 0.3758, 0.5442]}, "method": {"name": "HSE06 supercell at one k-point, with the atoms held where r²SCAN+rVV10 left them after a search in PBEsol, and corrected for its size", "program": "VASP 6.6.1, with our DFT code for the band gap and the permittivities, and pydefect 0.10.1 for the correction"}, "notes": ["Charges from +1 to −1 were calculated, in a supercell of 48 atoms whose images lie 10.7 Å apart. There, at one mean-value k-point, away from Γ, VASP relaxed twelve defect structures with PBEsol, and then, with r²SCAN+rVV10, the best at each charge that the defect held. A relaxation stops, often at its first step in the second functional, once it is predicted to gain under 4 meV more in the first or 8 meV in the second, and that gain is counted. One that runs out of steps may have up to 50 meV left. The size correction (after Kumagai and Oba) uses a static permittivity of 7.3 to 14.3 by axis. Of two sites it is on the one that is lowest at a charge of +1, by 0.44 eV in PBEsol. Its other charges were started only there, and on another site its levels may differ.", "Only the nearest neighbours are listed, so longer bonds may be left out.", "The remaining notes are on the crystal's structure and ground state.", "Ho is calculated as trivalent, with its 4f electrons held in the core, so their moment and levels are left out. Its PAW file is pslibrary's, regenerated with an added f projector that was set by agreement with VASP.", "The gap in r²SCAN+rVV10 is typically 20 to 30% too narrow, by our tests.", "With spin–orbit coupling a gap in r²SCAN+rVV10 is usually too narrow, so it needn't be nearer the real one than the gap without.", "The ground state's values with spin–orbit coupling are our DFT code's without it, plus the changes that VASP finds in r²SCAN, since our DFT code can't add it with our PAW files that hold 4f electrons in the core."], "caution": "The crystal's structure or ground state is in some doubt; see the notes after the results.", "values": {"host_band_gap_eV": 2.19, "stable_charges": [1, -1], "further_charges_may_be_stable": true, "transition_levels": [{"charges": "+1/-1", "above_valence_band_eV": 1.41, "below_conduction_band_eV": 0.78}]}, "structure": {"cell": {"a": 4.476, "b": 16.729, "c": 11.731}, "sites": [["Cs", "4c", 0, 0.2512, 0.25], ["Ho", "4a", 0, 0, 0], ["Cd", "4c", 0, 0.5414, 0.25], ["Te", "4c", 0, 0.936, 0.25], ["Te", "8f", 0, 0.3758, 0.5442]], "relaxed_in": "r²SCAN+rVV10", "starting_structure": "a measured one from the Crystallography Open Database"}, "ground_state": {"method": "r²SCAN+rVV10", "program": "our DFT code", "energy_above_hull_meV_per_atom": 0, "magnetic_order_without_4f_moments": "none"}, "notes_on_the_results": {"notes": ["VASP then ran HSE06 on three of the defect's structures and on the perfect cell, with the atoms held. Those are the states that were stable in r²SCAN or might become so, and the hybrid hasn't tested any other charge. The valence-band top is the perfect cell's highest level, moved by r²SCAN's step from its k-point to the true top, and the gap of 2.2 eV is HSE06's by our DFT code. These values leave out spin–orbit coupling, which narrows the ground state's gap by 0.25 eV. The 4f electrons of Ho are held in the core, so any band edge, level or trapping that they would bring is left out.", "As the Fermi level rises through the gap, the defect's charge goes from +1 to −1. (+1/−1) lies 1.41 eV above the valence-band top and 0.78 eV below the conduction-band bottom. It takes more than one electron at once, but there the charge 0 lies 0.06 eV higher, so near that a negative U isn't shown.", "Counting from the valence-band top, the study from r²SCAN+rVV10's energies, in the same gap, has (+1/−1) at 1.25 eV.", "At a charge of +1, it has 2 Ho at 2.24 Å, where Te had 1 Cd at 2.78 Å and 2 Ho at 3.10 Å (of which 1 Cd is now 3.35 Å away), and lies 1.3 Å off the site, and one Cd atom has moved 1.0 Å away from the defect's site. At a charge of −1, it has 2 Ho at 2.22 Å, where Te had 1 Cd at 2.78 Å and 2 Ho at 3.10 Å (of which 1 Cd is now 3.15 Å away), and lies 1.4 Å off the site.", "The remaining notes are on the crystal's structure and ground state.", "The ground state's band edges weren't searched for again with spin–orbit coupling, so its gap with that may be too wide."], "on_the_method": {"known_error": "Twenty donors' levels were 0.13 eV from measured ones on average, but the eight deeper than 0.1 eV were 0.3 off and the worst 1.2."}}, "run_times": {"this_property": ["Our DFT code, r²SCAN single point, 2 runs (12 atoms): 14 s (24 k-points) and 29 s (120 k-points) on 4 vCPUs (Intel Xeon).", "Our DFT code, r²SCAN single point with band energies (12 atoms, 24 k-points, bands at 48 k-points): 6 s on 16 vCPUs (AMD EPYC).", "Our DFT code, r²SCAN single point with band energies, 2 runs (12 atoms): 20 s (24 k-points, bands at 8 k-points) and 31 s (81 k-points, bands at 4 k-points) on 4 vCPUs (Intel Xeon).", "Our DFT code, HSE06 single point with band energies (12 atoms, 24 k-points, bands at 1 k-point): 2.5 min on 16 vCPUs (AMD EPYC).", "Our DFT code, r²SCAN DFPT Γ-point phonons, permittivity and Born charges with their ground state (12 atoms, 48 k-points, 256-point k-mesh for the field's response in a reduced basis): 9.7 min on 16 vCPUs (AMD EPYC).", "pydefect, finite-size charge corrections, 13 runs: 2 to 3 s each on 4 vCPUs, summing to 28 s.", "Its runs, timed or not, include those on the perfect crystal, and the semilocal search for the defect's structures."]}}